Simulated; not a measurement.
{"formula": "SrBi2Se4", "space_group": "R-3m", "property": "relaxed structure and formation energy", "method": {"name": "r²SCAN+rVV10", "program": "our DFT code", "known_error": "On layered crystals in our tests, it missed measured formation enthalpies by 0.08 eV per atom and volumes by 1.9% on average. Its competing phases and elements may have used one too. Put on one zero, their energies agreed within 0.13 meV per atom in nine of ten, but about one magnetic run in fifty ended in another state."}, "notes": ["A learned potential took the relaxation's first steps, and DFT finished it. No distortion of lower symmetry was looked for, except any that an order of spins or orbitals brings, so the crystal may be unstable against one.", "The values with spin–orbit coupling rest on a further run, with no atom moved. All the others leave it out. In our tests on four compounds of Pb, formation energies lay 0.12 eV per atom below measured enthalpies on average without the coupling, and 0.03 below with it.", "The hull is built from a list of measured and predicted phases of these elements, in the same method. Most of those were relaxed by a learned potential and then loosely by DFT, which in a few left the potential's cell as it was.", "Without spin–orbit coupling, which lowers free atoms of Tl, Pb, Bi and Po, the cohesive energy is too high.", "A label such as Se1 counts that element's sites, in the structure's order.", "Its two gaps alone don't show whether spin–orbit coupling has inverted the bands.", "Without spin–orbit coupling, the gap in r²SCAN+rVV10 of a compound of Pb, Bi or Po can be far wider than the real one, as it is in PbTe and Bi₂Te₃.", "With spin–orbit coupling a gap in r²SCAN+rVV10 is usually too narrow, unless the bands are inverted, so it needn't be nearer the real one than the gap without."], "structure": {"cell": {"a": 4.225, "c": 40.089}, "sites": [["Sr", "3a", 0, 0, 0], ["Bi", "6c", 0, 0, 0.4279], ["Se", "6c", 0, 0, 0.132], ["Se", "6c", 0, 0, 0.287]], "relaxed_in": "r²SCAN+rVV10", "before_relaxation": {"source": "a calculated one, made by putting other elements into a structure from the Materials Project or the Crystallography Open Database and relaxing it with the learned potential PET-OMat", "space_group": "R-3m", "cell": {"a": 4.282, "c": 41.644}, "sites": [["Sr", "3a", 0, 0, 0], ["Bi", "6c", 0, 0, 0.4244], ["Se", "6c", 0, 0, 0.1274], ["Se", "6c", 0, 0, 0.2885]]}}, "values": {"formation_energy_eV_per_atom": -0.963, "energy_above_hull_meV_per_atom": 37, "cohesive_energy_eV_per_atom": 3.51, "band_gap_eV": 0.95, "gap_is_direct": true, "least_direct_gap_eV": 0.95, "density_g_per_cm3": 6.6, "volume_Å3_per_atom": 29.51, "magnetic_order": "none", "formation_energy_with_spin_orbit_eV_per_atom": -0.886, "band_gap_with_spin_orbit_eV": 0.33, "least_direct_gap_with_spin_orbit_eV": 0.33, "dimensions_of_bonding": 2, "is_polar": false, "nearest_neighbours_Å": {"Bi–Se": 2.86, "Sr–Se": 3.07}, "neighbours": {"Sr": "6 Se at 3.07 Å [SrSe₆ octahedron]", "Bi": "6 Se (3 at 2.86 and 3 at 3.11 Å) [BiSe₆ octahedron, angles 85 to 95°]", "Se1": "3 Bi at 2.86 Å", "Se2": "3 Sr at 3.07 Å and 3 Bi at 3.11 Å"}, "lowest_mixture_of_other_formulas": [{"formula": "Sr4Bi6Se13", "space_group": "P2_1/m", "share_of_atoms": 0.821, "formation_energy_eV_per_atom": -1.122, "structure_is_from": "the Materials Project"}, {"formula": "Bi2Se3", "space_group": "R-3m", "share_of_atoms": 0.179, "formation_energy_eV_per_atom": -0.439, "structure_is_from": "the Materials Project"}], "energy_above_that_mixture_meV_per_atom": 37}, "repeats": [{"of": "relaxation and ground state", "report": ["VASP relaxed SrBi₂Se₄ again in r²SCAN+rVV10, from our DFT code's structure but with its own starting spins, with VASP's own PAW files and energies of the elements. Our DFT code's values are in brackets.", "It has space group R-3m, with a = 4.228 Å (4.225 Å), c = 40.100 Å (40.089 Å), and no atom shifted by more than 0.002 Å within the cell.", "Formation energy: −0.960 eV per atom (−0.963).", "Volume: 29.57 Å³ per atom (29.51).", "Gap: 0.94 eV (0.95)."], "run_times": {"this_calculation": ["The learned potential PET-OMat, finite-difference Hessian to precondition DFT's relaxation, 2 runs (7 atoms): 9 to 10 s each on 4 vCPUs (AMD EPYC)."]}}], "notes_on_the_results": {"notes": ["The strongest bonds, judged by their lengths, form layers, and the shortest contact between those is Se–Se at 3.70 Å.", "The formation energy is relative to fcc Sr (ferromagnetic in r²SCAN+rVV10, unlike the real metal; the moments lower it by about 8 meV per atom), rhombohedral Bi and trigonal Se.", "Another structure of this formula, one from Alexandria in space group Cmcm, lies 4 meV per atom below the crystal, which counts as a tie, and has nearly the same volume.", "No moments survive from a start with parallel spins.", "The band gap is direct, at Γ."]}, "run_times": {"relaxation_and_ground_state": ["The learned potential PET-MAD, first guess at the structure, which DFT may not use (7 atoms): 15 s on 4 vCPUs (AMD EPYC).", "Our DFT code, r²SCAN+rVV10 single point, 2 runs (7 atoms): 7 s (100 k-points) and 11 s (64 k-points, spin-polarised) on 4 vCPUs (AMD EPYC).", "Our DFT code, r²SCAN+rVV10 relaxation (7 atoms, 100 k-points, 7 steps): 20 s on 4 vCPUs (AMD EPYC).", "Our DFT code, r²SCAN+rVV10 relaxation (7 atoms, 196 k-points, 6 steps): 9 s on 16 vCPUs (AMD EPYC).", "Our DFT code, r²SCAN+rVV10 single point with band energies, 2 runs (7 atoms, 128 k-points): 8 s (bands at 3 k-points) and 17 s (bands at 88 k-points) on 4 vCPUs (AMD EPYC).", "Our DFT code, r²SCAN+rVV10+SOC single point with band energies, 2 runs (7 atoms, 100 k-points): 7 s (bands at 8 k-points) and 12 s (with a search for the band edges over many further k-points) on 16 vCPUs (AMD EPYC).", "Together these used 13 vCPU-minutes."]}}